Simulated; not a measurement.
{"series": "BOC(CH3)(CHC(CH3)(O))* → acac* + B* (acac is acetylacetonate, C5H7O2), on the clean faces of conductors", "what_changes": "the face", "about": "These values are gathered from the members' own records, and the series may have further members that aren't given here. A pair of members is compared in the methods that have both. The methods disagree on it if two put it in opposite orders, each by more than any stated margin, and it's otherwise too close to tell if one is within that margin. Signs are counted likewise. A percentage is null where the mean size is within the margin. Agreement between methods doesn't show that they're right.", "quantities": [{"quantity": "the reaction's energy, in eV", "methods_and_checks": ["Plane-wave PAW DFT. rev-vdW-DF2 made the structures and vibrations, from starts that learned potentials proposed, and r²SCAN+rVV10, optB88-vdW and RPBE are single points on those structures. optB88-vdW is close kin to rev-vdW-DF2, so their agreement shows little, and RPBE has no dispersion, so it binds large fragments too weakly. A star marks what is adsorbed. Each fragment is alone in its cell on a clean face, where a film that grows is crowded and rough. Energies are electronic, with no zero-point energy unless they say so. Against 9 binding energies of H, O and small molecules on Ru, Rh and Ir, derived from measurements, the mean absolute error was 0.33 eV (29% of the mean size) in rev-vdW-DF2, 0.49 (43%) in r²SCAN+rVV10, 0.33 (29%) in optB88-vdW and 0.29 (25%) in RPBE. In rev-vdW-DF2, all of them were too strong. RPBE's error is mostly that of NH₃ and two alkanes, which it binds too weakly or not at all. In rev-vdW-DF2, 7 differences between them of over 0.2 eV (0.61 on average) were 25% off, and 100% had the right sign. So rev-vdW-DF2 missed our pass mark (0.2 eV and 25%, with differences under 50% off and 85% right in sign). Trends between faces are barely tested. No measured case had a halogen, a precursor or a large ligand, or was on Mo or a compound."], "members": [{"member": "Co(0001)", "rev-vdW-DF2": 0.76, "r²SCAN+rVV10": 0.81, "optB88-vdW": 0.77, "RPBE": 0.89}, {"member": "Cu(111)", "rev-vdW-DF2": 1.75, "r²SCAN+rVV10": 1.47, "optB88-vdW": 1.77, "RPBE": 2.05}, {"member": "Ir(100)", "rev-vdW-DF2": 0.17, "r²SCAN+rVV10": 0.05, "optB88-vdW": 0.19, "RPBE": 0.15}, {"member": "Ir(111)", "rev-vdW-DF2": 0.95, "r²SCAN+rVV10": 0.89, "optB88-vdW": 0.97, "RPBE": 0.99}, {"member": "Ir(211)", "rev-vdW-DF2": 0.17, "r²SCAN+rVV10": 0.06, "optB88-vdW": 0.21, "RPBE": 0.11}, {"member": "Mo(110)", "rev-vdW-DF2": -0.26, "r²SCAN+rVV10": -0.43, "optB88-vdW": -0.27, "RPBE": -0.2}, {"member": "Mo(111)", "rev-vdW-DF2": -0.12, "r²SCAN+rVV10": -0.24, "optB88-vdW": -0.11, "RPBE": -0.13}, {"member": "Mo(321)", "rev-vdW-DF2": -0.17, "r²SCAN+rVV10": -0.3, "optB88-vdW": -0.13, "RPBE": -0.12}, {"member": "Ni(111)", "rev-vdW-DF2": 1.09, "r²SCAN+rVV10": 0.79, "optB88-vdW": 1.1, "RPBE": 1.19}, {"member": "Pt(111)", "rev-vdW-DF2": 1.41, "r²SCAN+rVV10": 1.34, "optB88-vdW": 1.44, "RPBE": 1.44}, {"member": "Rh(100)", "rev-vdW-DF2": 0.23, "r²SCAN+rVV10": 0.09, "optB88-vdW": 0.25, "RPBE": 0.21}, {"member": "Rh(111)", "rev-vdW-DF2": 1.02, "r²SCAN+rVV10": 0.94, "optB88-vdW": 1.0, "RPBE": 1.04}, {"member": "Rh(211)", "rev-vdW-DF2": 0.46, "r²SCAN+rVV10": 0.37, "optB88-vdW": 0.45, "RPBE": 0.03}, {"member": "Ru(0001)", "rev-vdW-DF2": 0.43, "r²SCAN+rVV10": 0.33, "optB88-vdW": 0.46, "RPBE": 0.57}, {"member": "Ru(10-11)", "rev-vdW-DF2": -0.1, "r²SCAN+rVV10": -0.27, "optB88-vdW": -0.03, "RPBE": -0.02}, {"member": "Ru(10-15)", "rev-vdW-DF2": 0.06, "r²SCAN+rVV10": -0.08, "optB88-vdW": 0.11, "RPBE": -0.05}], "agreement": {"margin": 0.05, "all methods but RPBE": {"on_each_member's_sign": {"agree": 13, "disagree": 1, "too_close_to_tell": 2}, "on_each_pair's_order": {"agree": 109, "disagree": 2, "too_close_to_tell": 9}}, "all methods": {"on_each_member's_sign": {"agree": 12, "disagree": 1, "too_close_to_tell": 3}, "on_each_pair's_order": {"agree": 104, "disagree": 5, "too_close_to_tell": 11}}, "r²SCAN+rVV10 against rev-vdW-DF2": {"on_each_member's_sign": {"agree": 14, "disagree": 1, "too_close_to_tell": 1}, "on_each_pair's_order": {"agree": 109, "disagree": 2, "too_close_to_tell": 9}, "mean_difference": -0.127, "mean_absolute_difference_as_percent_of_the_mean_size": 23.3, "mean_absolute_difference_in_changes_between_members_as_percent_of_their_mean_size": 12.6}, "optB88-vdW against rev-vdW-DF2": {"on_each_member's_sign": {"agree": 15, "disagree": 0, "too_close_to_tell": 1}, "on_each_pair's_order": {"agree": 114, "disagree": 0, "too_close_to_tell": 6}, "mean_difference": 0.0206, "mean_absolute_difference_as_percent_of_the_mean_size": 4.5, "mean_absolute_difference_in_changes_between_members_as_percent_of_their_mean_size": 3.8}, "RPBE against rev-vdW-DF2": {"on_each_member's_sign": {"agree": 13, "disagree": 0, "too_close_to_tell": 3}, "on_each_pair's_order": {"agree": 110, "disagree": 3, "too_close_to_tell": 7}, "mean_difference": 0.0187, "mean_absolute_difference_as_percent_of_the_mean_size": 17.5, "mean_absolute_difference_in_changes_between_members_as_percent_of_their_mean_size": 22.0}}}, {"quantity": "the barrier, as the rise from the reactants to the highest of them, the top and the products, in eV", "methods_and_checks": ["Plane-wave PAW DFT. rev-vdW-DF2 made the structures and vibrations, from starts that learned potentials proposed, and r²SCAN+rVV10, optB88-vdW and RPBE are single points on those structures. optB88-vdW is close kin to rev-vdW-DF2, so their agreement shows little, and RPBE has no dispersion, so it binds large fragments too weakly. A star marks what is adsorbed. Each fragment is alone in its cell on a clean face, where a film that grows is crowded and rough. Energies are electronic, with no zero-point energy unless they say so. Against 15 barriers of small molecules on Ru, Rh, Ir and NiAl, derived from measurements (three are those of functionals that match molecular beams, one of them RPBE), the mean absolute error was 0.41 eV (46% of the mean size) in rev-vdW-DF2, 0.50 (55%) in r²SCAN+rVV10, 0.35 (39%) in optB88-vdW and 0.16 (18%) in RPBE. On average rev-vdW-DF2 put the 7 from the gas 0.56 eV (77%) too low, the 5 splittings on the surface 0.29 eV (31%) too low and the 3 recombinations 0.28 eV (22%) too high. In rev-vdW-DF2, 29 differences between them of over 0.2 eV (0.87 on average) were 58% off, and 86% had the right sign. So rev-vdW-DF2 missed our pass mark (0.2 eV and 25%, with differences under 50% off and 85% right in sign). RPBE met it. Trends between faces are barely tested. No measured case had a halogen, a precursor or a large ligand, or was on Mo or a silicide."], "members": [{"member": "Co(0001)", "rev-vdW-DF2": 1.52, "r²SCAN+rVV10": 1.81, "optB88-vdW": 1.55, "RPBE": 1.67}, {"member": "Cu(111)", "rev-vdW-DF2": 2.06, "r²SCAN+rVV10": 1.87, "optB88-vdW": 2.09, "RPBE": 2.28}, {"member": "Ir(100)", "rev-vdW-DF2": 1.23, "r²SCAN+rVV10": 1.31, "optB88-vdW": 1.19, "RPBE": 0.98}, {"member": "Ir(111)", "rev-vdW-DF2": 1.72, "r²SCAN+rVV10": 1.75, "optB88-vdW": 1.66, "RPBE": 1.6}, {"member": "Ir(211)", "rev-vdW-DF2": 1.14, "r²SCAN+rVV10": 1.14, "optB88-vdW": 1.13, "RPBE": 1.03}, {"member": "Mo(110)", "rev-vdW-DF2": 1.0, "r²SCAN+rVV10": 0.97, "optB88-vdW": 1.05, "RPBE": 1.13}, {"member": "Mo(111)", "rev-vdW-DF2": 0.82, "r²SCAN+rVV10": 0.89, "optB88-vdW": 0.82, "RPBE": 0.76}, {"member": "Mo(321)", "rev-vdW-DF2": 0.57, "r²SCAN+rVV10": 0.54, "optB88-vdW": 0.59, "RPBE": 0.47}, {"member": "Ni(111)", "rev-vdW-DF2": 1.78, "r²SCAN+rVV10": 1.66, "optB88-vdW": 1.75, "RPBE": 1.78}, {"member": "Pt(111)", "rev-vdW-DF2": 1.71, "r²SCAN+rVV10": 1.76, "optB88-vdW": 1.65, "RPBE": 1.51}, {"member": "Rh(100)", "rev-vdW-DF2": 1.14, "r²SCAN+rVV10": 1.12, "optB88-vdW": 1.16, "RPBE": 1.16}, {"member": "Rh(111)", "rev-vdW-DF2": 1.56, "r²SCAN+rVV10": 1.57, "optB88-vdW": 1.55, "RPBE": 1.62}, {"member": "Rh(211)", "rev-vdW-DF2": 1.21, "r²SCAN+rVV10": 1.3, "optB88-vdW": 1.23, "RPBE": 0.8}, {"member": "Ru(0001)", "rev-vdW-DF2": 1.25, "r²SCAN+rVV10": 1.17, "optB88-vdW": 1.25, "RPBE": 1.24}, {"member": "Ru(10-11)", "rev-vdW-DF2": 1.04, "r²SCAN+rVV10": 0.97, "optB88-vdW": 1.11, "RPBE": 1.1}, {"member": "Ru(10-15)", "rev-vdW-DF2": 0.82, "r²SCAN+rVV10": 0.81, "optB88-vdW": 0.88, "RPBE": 0.82}], "agreement": {"margin": 0.05, "all methods but RPBE": {"on_each_member's_sign": {"agree": 16, "disagree": 0}, "on_each_pair's_order": {"agree": 102, "disagree": 6, "too_close_to_tell": 12}}, "all methods": {"on_each_member's_sign": {"agree": 16, "disagree": 0}, "on_each_pair's_order": {"agree": 89, "disagree": 18, "too_close_to_tell": 13}}, "r²SCAN+rVV10 against rev-vdW-DF2": {"on_each_member's_sign": {"agree": 16, "disagree": 0}, "on_each_pair's_order": {"agree": 105, "disagree": 4, "too_close_to_tell": 11}, "mean_difference": 0.00438, "mean_absolute_difference_as_percent_of_the_mean_size": 5.7, "mean_absolute_difference_in_changes_between_members_as_percent_of_their_mean_size": 24.4}, "optB88-vdW against rev-vdW-DF2": {"on_each_member's_sign": {"agree": 16, "disagree": 0}, "on_each_pair's_order": {"agree": 109, "disagree": 0, "too_close_to_tell": 11}, "mean_difference": 0.00562, "mean_absolute_difference_as_percent_of_the_mean_size": 2.5, "mean_absolute_difference_in_changes_between_members_as_percent_of_their_mean_size": 9.7}, "RPBE against rev-vdW-DF2": {"on_each_member's_sign": {"agree": 16, "disagree": 0}, "on_each_pair's_order": {"agree": 95, "disagree": 12, "too_close_to_tell": 13}, "mean_difference": -0.0387, "mean_absolute_difference_as_percent_of_the_mean_size": 9.2, "mean_absolute_difference_in_changes_between_members_as_percent_of_their_mean_size": 38.4}}}]}